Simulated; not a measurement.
{"formula": "Ca3Pd6Ga2", "space_group": "Im-3m", "property": "orbital make-up of the electronic states", "method": {"name": "r²SCAN, with Löwdin's projections of the states", "program": "our DFT code", "known_error": "In our tests on 61 crystals, our DFT code and VASP agreed within 0.05 eV on a centre and 1 point on a share nine times in ten, but another choice of orbitals often changes a share by 10 to 60% of itself, and typically moves a centre by 0.1 eV, or by 0.3 for an early metal's d and 0.7 for a metal's p."}, "notes": ["Our DFT code projects the states on free atoms' orbitals, made orthogonal by Löwdin's method, and our own script averages over energy, so counts and shares are approximate.", "A shell's centre is the mean energy of the middle 80% of its filled states, over all its element's atoms, and its marks are the means around their 10% and 90% points. Its count includes its share of the bonds, so a formally empty shell has one too.", "Energies are from the Fermi level, and states are counted down to −12 eV, or −17 for Ga 4s and Ga 4p. A shell may have gaps between its marks, so its centre is a mean and needn't be a level. Weight in a distant band can pull a mark far out, and the centre too.", "Densities of states are of both spins, and are converged to about 5%, except beside narrow peaks and in dips. Those at the Fermi level are averaged over about 0.1 eV, so beside a steep edge they take in its tail.", "The rest of the states lies in shells that aren't named, such as most elements' outer s, or in no orbital, as between the atoms. Most metals' empty p shells aren't projected on, so their neighbours' counts and shares take in part of that weight.", "The empty d shell of Ca is projected on for the shares, and not for the counts.", "The d shell of Ca is wide enough to take in part of the neighbours' states, so its weight at the Fermi level can be too high."], "structure": {"cell": {"a": 9.507}, "sites": [["Ca", "12e", 0.3033, 0, 0], ["Pd", "24h", 0, 0.3217, 0.3217], ["Ga", "8c", 0.25, 0.25, 0.25]], "relaxed_in": "r²SCAN", "starting_structure": "a calculated one from the Alexandria database"}, "values": {"filled_shells": {"Pd 4d": {"electrons_per_atom": 9.4, "centre_eV": -3.07, "lower_mark_eV": -4.5, "upper_mark_eV": -1.7}, "Ga 4s": {"electrons_per_atom": 1.4, "centre_eV": -6.74, "lower_mark_eV": -8.2, "upper_mark_eV": -1.4}, "Ga 4p": {"electrons_per_atom": 2.3, "centre_eV": -3.21, "lower_mark_eV": -5.1, "upper_mark_eV": -0.6}}, "states_at_the_fermi_level_per_eV_per_atom": 0.39, "mean_states_per_eV_per_atom_in_ranges_from_the_fermi_level": {"−1.5 to 0 eV": 0.38, "−0.3 to 0 eV": 0.33, "0 to 0.3 eV": 0.43, "0 to 1.5 eV": 0.48}, "shares_at_the_fermi_level_percent": {"Pd 4d": 25, "Ca 3d": 23, "Ga 4p": 22, "Ga 4s": 2, "the rest": 28}, "states_at_the_fermi_level_per_eV_per_atom_of_its_element": {"Ca 3d": 0.32, "Pd 4d": 0.18, "Ga 4s": 0.053, "Ga 4p": 0.47}}, "ground_state": {"method": "r²SCAN", "program": "our DFT code", "energy_above_hull_meV_per_atom": 18, "magnetic_order": "none"}, "notes_on_the_results": {"notes": ["Within 1.5 eV of the Fermi level the density of states, per eV and atom and averaged over about 0.1 eV, is highest (0.73) at the upper end of that range. Within 1.5 eV of the Fermi level it is lowest (0.29) at −0.40 eV."]}, "run_times": {"this_property": ["Our DFT code, r²SCAN single point with density of states, 2 runs (22 atoms, 6×6×6 k-mesh, 10×10×10 k-mesh for the density of states): 60 s to 2.1 min each on 16 vCPUs (Intel Xeon).", "Of these, the runs added for the analysis of the shells (methods run: r²SCAN) used 16 vCPU-minutes.", "Of these, the runs added for the analysis of the Fermi level (methods run: r²SCAN) used 34 vCPU-minutes.", "A calculation may also rest on runs that weren't added for it."]}}